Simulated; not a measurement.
{"formula": "C15H15F3N2O2S", "space_group": "P-1", "property": "Bader charges", "method": {"name": "r²SCAN+rVV10, with Bader's analysis of the density", "program": "our DFT code", "known_error": "In our tests on over 100 crystals, our DFT code's and VASP's mean charges of an element differed by 0.01 e in the median, and by about 0.3 e at most, in perchlorates, where our DFT code's match a calculation with all the electrons."}, "notes": ["Sites are numbered by element in the order of the structure's list, and are given only where an element's atoms differ by 0.05 e or more.", "A Bader charge is not an oxidation state: in a salt it's usually smaller, and in an alloy it also counts how the atoms share the space.", "Our own script averages the atoms' charges, and gives any maximum of the density on a bond between two like atoms of a non-metal or metalloid to those atoms.", "The remaining notes are on the crystal's structure and ground state.", "In a crystal of molecules, the gap in r²SCAN+rVV10 was typically 35 to 45% narrower than by G₀W₀ in our tests."], "values": {"mean_charges_e": {"C": 0.36, "H": 0.12, "O": -1.2, "N": -1.3, "S": -0.06, "F": -0.68}, "charges_of_unlike_sites_e": {"C1": 0.03, "C2": -0.01, "C3": 1.61, "C4": 0.44, "C5": 0.39, "C6": -0.03, "C7": 0.82, "C8": 0.42, "C9": -0.02, "C10": -0.02, "C11": -0.01, "C12": -0.02, "C13": -0.01, "C14": -0.02, "C15": 1.82, "H1": 0.01, "H2": 0.07, "H3": 0.03, "H4": 0.47, "H5": 0.03, "H6": 0.05, "H7": 0.08, "H8": 0.09, "H9": 0.05, "H10": 0.06, "H11": 0.05, "H12": 0.52, "H13": 0.07, "H14": 0.07, "H15": 0.08, "O1": -1.15, "O2": -1.25}, "mean_basin_volumes_Å3": {"C": 8.7, "H": 5.9, "O": 15.2, "N": 13.2, "S": 30.9, "F": 15.7}}, "structure": {"cell": {"a": 7.19, "b": 9.17, "c": 12.319, "alpha": 73.96, "beta": 88.47, "gamma": 69.01}, "sites": [["C", "2i", 0.0044, 0.3922, 0.1432], ["C", "2i", 0.005, 0.2182, 0.6768], ["C", "2i", 0.1158, 0.4886, 0.1632], ["C", "2i", 0.1185, 0.6978, 0.2421], ["C", "2i", 0.1311, 0.2265, 0.1335], ["C", "2i", 0.147, 0.13, 0.3498], ["C", "2i", 0.1821, 0.8023, 0.9134], ["C", "2i", 0.197, 0.5656, 0.8573], ["C", "2i", 0.2201, 0.1031, 0.2484], ["C", "2i", 0.2291, 0.0142, 0.4527], ["C", "2i", 0.3458, 0.412, 0.8423], ["C", "2i", 0.3773, 0.9578, 0.2514], ["C", "2i", 0.3852, 0.8702, 0.4543], ["C", "2i", 0.4599, 0.8417, 0.3536], ["C", "2i", 0.4651, 0.7401, 0.5636], ["H", "2i", 0.0172, 0.3077, 0.5999], ["H", "2i", 0.0265, 0.243, 0.349], ["H", "2i", 0.0662, 0.8565, 0.3469], ["H", "2i", 0.0873, 0.0763, 0.0386], ["H", "2i", 0.1544, 0.139, 0.7162], ["H", "2i", 0.1312, 0.7841, 0.1634], ["H", "2i", 0.1726, 0.0361, 0.5314], ["H", "2i", 0.2559, 0.2346, 0.0825], ["H", "2i", 0.2686, 0.6171, 0.2793], ["H", "2i", 0.2989, 0.3092, 0.8765], ["H", "2i", 0.3612, 0.4254, 0.752], ["H", "2i", 0.4316, 0.6423, 0.8702], ["H", "2i", 0.4355, 0.9359, 0.1729], ["H", "2i", 0.4169, 0.2703, 0.644], ["H", "2i", 0.4911, 0.3865, 0.8827], ["O", "2i", 0.0157, 0.6009, 0.2148], ["O", "2i", 0.289, 0.4645, 0.1397], ["N", "2i", 0.0116, 0.1671, 0.0746], ["N", "2i", 0.2811, 0.6727, 0.8736], ["S", "2i", 0.3057, 0.9101, 0.9484], ["F", "2i", 0.3379, 0.3463, 0.4339], ["F", "2i", 0.3734, 0.6294, 0.5816], ["F", "2i", 0.4365, 0.799, 0.6534]], "relaxed_in": "r²SCAN+rVV10", "starting_structure": "a measured one from the Crystallography Open Database"}, "ground_state": {"method": "r²SCAN+rVV10", "program": "our DFT code", "energy_above_hull_meV_per_atom": 235, "magnetic_order": "none"}, "notes_on_the_results": {"notes": ["The basins leave out 3% of the cell, where the density is under 0.001 electrons per bohr³."]}, "run_times": {"this_property": ["Our DFT code, r²SCAN+rVV10 single point with Bader charges (76 atoms, 64 k-points): 1.7 min on 16 vCPUs (Intel Xeon)."]}}